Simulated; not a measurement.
{"formula": "C10H20CaN2O8S2", "space_group": "P-1", "property": "effective masses", "method": {"name": "r²SCAN+rVV10 without spin–orbit coupling or phonons, as the bare bands' conductivity masses, averaged over each edge's carriers at 300 K", "program": "The DFT code and BoltzTraP2 26.3.1"}, "notes": ["A carrier's mass is the harmonic mean over directions.", "The distance to the next band is the least at one k-point, among the states within 0.1 eV of the edge.", "A density-of-states mass gives the effective density of states at 300 K, and can lie under the conductivity mass where a band isn't parabolic.", "Values are capped at 50 mₑ. A heavier mass is only rough, and the interpolation's noise can make it far too light.", "Coordinates of k are in the reciprocal axes of the conventional cell.", "The remaining notes are on the crystal's structure and ground state.", "The gap in r²SCAN+rVV10 is typically 20 to 30% too narrow, by our tests."], "caution": "Some of these results are doubtful; see the notes after them.", "structure": {"cell": {"a": 5.472, "b": 7.818, "c": 9.572, "alpha": 72.01, "beta": 84.53, "gamma": 91.06}, "sites": [["Ca", "1a", 0, 0, 0], ["C", "2i", 0.058, 0.5716, 0.1871], ["C", "2i", 0.2073, 0.598, 0.5902], ["C", "2i", 0.2098, 0.7804, 0.4721], ["C", "2i", 0.2825, 0.5694, 0.0859], ["C", "2i", 0.4556, 0.82, 0.3773], ["O", "2i", 0.0767, 0.2974, 0.8369], ["O", "2i", 0.2623, 0.9321, 0.8172], ["O", "2i", 0.3211, 0.0241, 0.1279], ["O", "2i", 0.3928, 0.1645, 0.3152], ["N", "2i", 0.0099, 0.4254, 0.3046], ["H", "2i", 0.0593, 0.7848, 0.4036], ["H", "2i", 0.1196, 0.3196, 0.3125], ["H", "2i", 0.1824, 0.8841, 0.5262], ["H", "2i", 0.2086, 0.4888, 0.5409], ["H", "2i", 0.2309, 0.5944, 0.9742], ["H", "2i", 0.3715, 0.5898, 0.6484], ["H", "2i", 0.371, 0.4422, 0.1211], ["H", "2i", 0.4122, 0.6797, 0.0812], ["H", "2i", 0.3961, 0.1782, 0.5545], ["H", "2i", 0.4954, 0.7239, 0.3171], ["S", "2i", 0.4772, 0.0355, 0.2413]], "relaxed_in": "r²SCAN+rVV10", "starting_structure": "a measured one from the Crystallography Open Database"}, "values": {"electron_mass_mₑ": 5.7, "electron_masses_by_direction_mₑ": {"at 8° from c": 3.0, "at 9° from the normal to the ac plane": 7.9, "at 2° from the normal to the bc plane": 17}, "electron_mass_within_layers_mₑ": 6.3, "electron_density_of_states_mass_mₑ": 9.0, "effective_density_of_conduction_states_at_300_K_per_cm3": 6.8e+20, "conduction_bottom_at": "near k = (0.34, −0.42, 0.09)", "distance_to_the_next_conduction_band_eV": 0.03, "hole_mass_mₑ": 29, "hole_masses_by_direction_mₑ": {"at 17° from c": 14, "at 23° from the normal to the bc plane": "over 50", "at 26° from [1−10]": "over 50"}, "hole_mass_within_layers_mₑ": 44, "hole_density_of_states_mass_mₑ": 13, "effective_density_of_valence_states_at_300_K_per_cm3": 1.2e+21, "valence_top_at": "zone-boundary point k = (0, 0.5, 0)", "distance_to_the_next_valence_band_eV": 0.09}, "ground_state": {"method": "r²SCAN+rVV10", "program": "dft", "energy_above_hull_meV_per_atom": 114, "magnetic_order": "none"}, "notes_on_the_results": {"notes": ["The conduction band comes within 0.02 eV of its bottom at the zone-boundary point k = (0, 0.5, 0) too.", "Holes, whose edge lies at the zone-boundary point k = (0, 0.5, 0): 13.6 mₑ at 17° from c, 55 at 23° from the normal to the bc plane and 85 at 26° from [1−10], with a harmonic mean of 29.1. Within the layers the mass runs from 36.0 mₑ at 10° from [1−11] to 56 at 16° from the normal to the bc plane, with a harmonic mean of 43.7, or 41.9 with the heavier counted as 50. Their density-of-states mass, with all bands and valleys, is 13.4 mₑ. At the edge's own wavevector, the next band lies 0.24 eV lower. Among the states within 0.1 eV of the edge, that vertical distance falls to about 0.09 eV.", "HSE06 puts the conduction bottom at zone-boundary point k = (0.5, −0.5, 0), so the electrons' masses may differ from these.", "HSE06 puts the valence top at zone-boundary point k = (0.5, −0.5, 0), so the holes' masses may differ from these.", "The remaining notes are on the crystal's structure and ground state.", "Its volume ends 5% smaller than in the measured structure from which it began. The calculation leaves out thermal and zero-point expansion."], "on_the_method": {"known_error": "We have no test on bands as narrow as its electrons' and holes', whose masses depend strongly on the functional, and whose real carriers often hop as small polarons."}}, "run_times": {"this_property": ["r²SCAN+rVV10 single point with band energies, 6 runs (43 atoms, 30 k-points): from 8 s (bands at 1 k-point) to 31 s (bands at 311 k-points) on 16 vCPUs (AMD EPYC), summing to 2.2 min.", "BoltzTraP2, band interpolation and Boltzmann transport (43 atoms, 8 bands, 415 irreducible k-points): 7 s on 4 vCPUs (AMD EPYC).", "Together these used 35 vCPU-minutes."]}}